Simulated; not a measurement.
{"formula": "Zr5Rh4Pd", "space_group": "P4/mmm", "property": "electric field gradients and quadrupole couplings", "method": {"name": "r²SCAN", "program": "our DFT code", "known_error": "In our tests on 74 crystals, 83 quadrupole couplings of various elements lay typically 10% from the measured ones, and within 25% four times in five, though small ones can be far off."}, "notes": ["The gradients are for atoms at rest. Vzz is the tensor's principal value of largest size. A coupling is the size of eQVzz/h, for the isotope's tabulated quadrupole moment Q (Stone, IAEA, INDC(NDS)-0833, 2021). A site's number counts its element's sites in the structure's order.", "The gradient at Pd is what is left of large parts that cancel. In our repeats of gradients over 0.3 × 10²¹ V/m² that passed our other checks, our DFT code's and VASP's sizes differed by over a quarter at 3 of 36 sites of Pd and 12 of 55 of Pt."], "structure": {"cell": {"a": 3.283, "c": 16.562}, "sites": [["Zr", "1a", 0, 0, 0], ["Zr", "2g", 0, 0, 0.1972], ["Zr", "2g", 0, 0, 0.3946], ["Rh", "2h", 0.5, 0.5, 0.0974], ["Rh", "2h", 0.5, 0.5, 0.2938], ["Pd", "1d", 0.5, 0.5, 0.5]], "relaxed_in": "r²SCAN", "starting_structure": "a calculated one from the Alexandria database"}, "values": {"sites": {"Zr1": {"Vzz_1e21_V_per_m2": 0.88, "asymmetry": 0.0, "isotope": "91Zr", "quadrupole_coupling_size_MHz": 3.77, "highest_NQR_line_MHz": 1.13}, "Zr2": {"Vzz_1e21_V_per_m2": 0.54, "asymmetry": 0.0, "isotope": "91Zr", "quadrupole_coupling_size_MHz": 2.3, "highest_NQR_line_MHz": 0.69}, "Zr3": {"Vzz_1e21_V_per_m2": -1.37, "asymmetry": 0.0, "isotope": "91Zr", "quadrupole_coupling_size_MHz": 5.81, "highest_NQR_line_MHz": 1.74}, "Rh1": {"Vzz_1e21_V_per_m2": -0.98, "asymmetry": 0.0}, "Rh2": {"Vzz_1e21_V_per_m2": null}, "Pd": {"Vzz_1e21_V_per_m2": 1.31, "asymmetry": 0.0, "Vzz_axis": "along c", "isotope": "105Pd", "quadrupole_coupling_size_MHz": 20.9, "highest_NQR_line_MHz": 6.26}}}, "ground_state": {"method": "r²SCAN", "program": "our DFT code", "energy_above_hull_meV_per_atom": 77, "magnetic_order": "none"}, "notes_on_the_results": {"notes": ["In 10²¹ V/m², Vzz comes out as −0.43 (asymmetry 0.00) at Rh2. That isn't given as a value, since it changes much with the k-points.", "By Löwdin's projections, Pd's d orbitals hold 9.24 electrons, and dxy + dx²−y² − (dxz + dyz)/2 − dz² is −0.02, with z along the axis of Vzz. These counts move charge from anions to cations, so they compare only between sites with like neighbours, and to about 0.03 electron. A positive imbalance makes Vzz more positive, but uneven p orbitals, which aren't counted, often outweigh it.", "At Zr1, Zr2, Zr3 and Rh1, a coarser mesh of k-points may change the gradient by up to a quarter, or by 0.04 × 10²¹ V/m² where it is small."]}, "run_times": {"this_property": ["Our DFT code, r²SCAN single point with electric field gradients (10 atoms, 2,352 k-points): 17 s on 16 vCPUs (AMD EPYC).", "Our DFT code, r²SCAN single point with electric field gradients (10 atoms, 1,024 k-points): 35 s on 4 vCPUs (AMD EPYC).", "Our DFT code, r²SCAN single point (10 atoms, 484 k-points): 28 s on 4 vCPUs (AMD EPYC).", "Together these used 8.7 vCPU-minutes."]}}